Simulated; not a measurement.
{"formula": "Ba2Zn4InGe3", "space_group": "P-4m2", "property": "plasma frequency and Fermi velocity", "method": {"name": "r²SCAN", "program": "The DFT code and BoltzTraP2 26.3.1", "known_error": "In our tests on 28 metals, its plasma frequencies missed the measured ones by 13% in the median and were mostly too high, most of all in the magnets Fe and FeSn, at 1.7 and 2.6 times the measured."}, "notes": ["BoltzTraP2 interpolated the bands from 1507 irreducible k-points. The sums over the Fermi surface are at 300 K, without spin–orbit coupling. The plasma frequency is Drude's, unscreened. All electrons are taken to have one mean free path λ, which isn't calculated. Correlations that make electrons heavier are left out."], "values": {"plasma_frequency_eV": 4.0, "rms_fermi_velocity_1e5_m_per_s": 7.66, "resistivity_times_mean_free_path_1e-16_ohm_m2": 26.8, "lowest_plasma_frequency_eV": 1.42, "highest_plasma_frequency_eV": 4.79, "resistivity_times_mean_free_path_along_best_axis_1e-16_ohm_m2": 19.3, "resistivity_times_mean_free_path_along_worst_axis_1e-16_ohm_m2": 124}, "structure": {"cell": {"a": 4.519, "c": 10.968}, "sites": [["Ba", "2g", 0, 0.5, 0.2377], ["Zn", "1a", 0, 0, 0], ["Zn", "1b", 0.5, 0.5, 0], ["Zn", "2g", 0, 0.5, 0.6409], ["In", "1c", 0.5, 0.5, 0.5], ["Ge", "1d", 0, 0, 0.5], ["Ge", "2g", 0, 0.5, 0.8746]], "relaxed_in": "r²SCAN", "starting_structure": "a calculated one from the Alexandria database"}, "ground_state": {"method": "r²SCAN", "program": "dft", "energy_above_hull_meV_per_atom": 11, "magnetic_order": "none"}, "notes_on_the_results": {"notes": ["The plasma frequency is 4.79 eV in the ab plane and 1.42 along c, with a root mean square of 4.00. On their own k-mesh, these sums have 0.23 states per eV and atom at the Fermi level.", "The resistivity times λ is 19.3 × 10⁻¹⁶ Ω m² in the ab plane and 124 along c, with a harmonic mean of 26.8."]}, "run_times": {"this_property": ["r²SCAN single point with band energies (10 atoms, 196 k-points, bands at 42 k-points): 25 s on 4 vCPUs (AMD EPYC).", "r²SCAN single point with band energies, 8 runs (10 atoms, 196 k-points): from 12 s (bands at 105 k-points) to 45 s (bands at 1,507 k-points) on 16 vCPUs (AMD EPYC), summing to 4.0 min.", "BoltzTraP2, band interpolation and Boltzmann transport, 5 runs (10 atoms, 5 bands): from 3 s (42 irreducible k-points) to 22 s (1,507 irreducible k-points) on 4 vCPUs (AMD EPYC), summing to 43 s.", "Together these used 68 vCPU-minutes."]}}